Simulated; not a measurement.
{"formula": "MnGaSn", "space_group": "I4/mmm", "property": "Mössbauer parameters", "of": {"nucleus": "119Sn"}, "method": {"name": "r²SCAN", "program": "dft", "known_error": "In our tests its isomer shifts missed 27 measured ones by 0.12 mm/s on average, and its splittings were typically a quarter off, and too large for tin(II)."}, "notes": ["The parameters are for atoms at rest. Velocities are for the γ ray of 23.87 keV. The splitting has the sign of eQVzz, for the excited level's tabulated quadrupole moment Q of −132 mb (Stone, IAEA, INDC(NDS)-0833, 2021).", "The hyperfine field rests on the calculated magnetic order, leaves out its orbital and dipolar parts, and isn't given as a value. At Sb in Pd₂MnSb it was 15% too large (Phys. Rev. C 13, OSTI 7362589).", "The isomer shift is against CaSnO₃ or SnO₂, from the density at the nucleus by a straight line that is fitted to the measured shifts of 27 sites. How well it ranks similar crystals hasn't been tested.", "Spin–orbit coupling is left out, which can move the gradients at and beside Sn. In our tests it moved some heavy elements' by next to nothing, and Bi's in Bi₂Se₃ by over half.", "The gradients are those of the magnetic state, whose order, uneven filling of the orbitals or slight distortion can give a site a gradient or an asymmetry that the structure's symmetry forbids.", "The remaining notes are on the crystal's structure and ground state.", "r²SCAN puts grey tin, the reference for Sn, about 0.1 eV per atom too far below white tin, the metal (against the real difference in Mehl et al., arXiv:2010.07168). So a metal's formation energy can be about 0.1 eV too high for each Sn atom, as our fit to measured intermetallics also finds, with a wide scatter. That changes its energy above the hull only where elemental Sn is a competing phase.", "r²SCAN can give a metal moments that are too large, or that the real one lacks, and can choose the wrong order.", "r²SCAN's large moments on Mn made several metals' volumes over 5% too large in our tests."], "caution": "The crystal's structure or ground state is in some doubt; see the notes after the results.", "structure": {"cell": {"a": 4.257, "c": 12.514}, "sites": [["Mn", "4c", 0, 0.5, 0], ["Ga", "4e", 0, 0, 0.1315], ["Sn", "4e", 0, 0, 0.3495]], "relaxed_in": "r²SCAN", "starting_structure": "a calculated one from the Alexandria database"}, "values": {"sites": {"Sn": {"isomer_shift_mm_per_s": 2.1, "quadrupole_splitting_mm_per_s": 0.93, "Vzz_1e21_V_per_m2": -11.2, "asymmetry": 0, "Vzz_axis": "along c (towards a neighbouring Ga)", "contact_hyperfine_field_T": null}}}, "ground_state": {"method": "r²SCAN", "program": "dft", "energy_above_hull_meV_per_atom": 77, "magnetic_order": "antiferromagnetic", "kind_of_order_is_decided_in_this_method": false}, "notes_on_the_results": {"notes": ["At Sn the calculation gives a contact hyperfine field of zero.", "By Löwdin's projections, Sn's valence shell holds 1.39 s and 2.67 p electrons, of which the p orbital along the axis of Vzz holds 1.00 electrons, and the two across it 0.84 each on average. These counts move charge from anions to cations, so they compare only between sites with like neighbours, and to about 0.03 electron. In our tests an imbalance of under 0.2 electron followed the gradient poorly. In a few test crystals an s electron was worth about +3.6 mm/s of shift, and a p electron −0.4.", "The remaining notes are on the crystal's structure and ground state.", "The magnetic order is undecided, since the lowest states are too close to rank with confidence."]}, "run_times": {"this_property": ["r²SCAN single point with electric field gradients, 2 runs (12 atoms, spin-polarised): 11 s (384 k-points) and 20 s (864 k-points) on 16 vCPUs (AMD EPYC).", "r²SCAN single point (12 atoms, 392 k-points, spin-polarised): 16 s on 16 vCPUs (AMD EPYC).", "Together these used 13 vCPU-minutes."]}}